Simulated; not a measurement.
{"material": "amorphous Ge₂₆As₁₇Ga₅Se₅₂", "family": "infrared chalcogenide glasses", "design": {"base": "Se", "second": "As", "second_percent": 17, "third": "Ga", "third_percent": 5, "fourth": "Ge", "fourth_percent": 26}, "nominal_atomic_percent": {"As": 17.0, "Ga": 5.0, "Ge": 26.0, "Se": 52.0}, "method": "One cell of this glass, which learned potentials quenched from the melt and DFT then relaxed. One cell's values scatter about the glass's. The melts were cooled under a load, which was chosen to bring six trial glasses near their measured densities. So fast a quench leaves more disorder than a real glass has, and the composition may really crystallise or unmix. VASP then calculated the cells in r²SCAN+rVV10 at one k-point, without spin. A cell counts as relaxed if no force is over 0.15 eV/Å. A learned potential proposes how the ions follow a strain or a field, and directions in which it slides are pinned. That can leave one cell's modulus a fifth too high. The moduli are Voigt's averages, an upper bound. Neighbours are counted within 0.4 Å of the sum of their covalent radii but not across four-membered rings, and their means are over the atoms. The mean bond length averages each kind of bond's median. The formation energy is from the elements' crystals and molecules, whose runs had their own cutoff and k-meshes, with no correction. The electrons' responses are plain r²SCAN's. The spectrum is of independent electrons on a finer mesh, with the empty bands raised by HSE06's shift. Tauc's line is fitted where α is 100,000 to 400,000 per cm. The index is at 1550 nm, from that spectrum alone. The index leaves out the defects' absorption, below the Tauc gap or under 0.25 eV in r²SCAN. A nearly gapless cell's index can be a fifth from the others'.", "check_against_measurements": {"summary": "Against measurements on chalcogenide films and glasses, this method's mean error, and its root-mean-square error in a change, were: density 3% low and 4% (32 cases, and 1 with no value); Young's modulus 14% low and 20% (32 cases); index 7% high and 11% (18 cases); dielectric constant κ 4% high and 24% (8 cases, and 2 with no value); Tauc gap 22% low and 29% (27 cases). Over amorphous materials of all sorts, they were 1% high and 2% for 50 bond lengths, and 1% high and 13% for 53 coordination numbers. Between like materials the Tauc gap did no better than predicting no change. There were too few cases to judge dielectric constant κ. No formation energy or thermal conductivity was compared.", "properties": {"density": {"bar": "met", "least_change_taken_as_resolved": "10%"}, "Young's modulus": {"bar": "missed, with an error in a change of 20%, against a bar of 13% and 44% for predicting no change", "least_change_taken_as_resolved": "22%"}, "refractive index": {"bar": "missed, with an error in a change of 11%, against a bar of 3.5% and 22% for predicting no change", "least_change_taken_as_resolved": "13%"}, "mean bond length": {"bar": "missed, with an error in a change of 2.7% among films, against a bar of 2% and 22% for predicting no change", "least_change_taken_as_resolved": "4%"}, "mean coordination number": {"bar": "missed, with an error in a change of 13% (15% among films), against a bar of 10% and 69% for predicting no change", "least_change_taken_as_resolved": "17%"}}, "failed": {"Tauc gap, between like materials": "an error in a change of 29%, against a bar of 9% and 24% for predicting no change"}}, "atoms_in_the_cell": {"As": 17, "Ga": 5, "Ge": 26, "Se": 52}, "density_g_per_cm3": 4.512, "youngs_modulus_gpa": 25.085, "mean_coordination": 2.86, "mean_bond_length_angstrom": 2.415, "formation_energy_ev_per_atom": -0.185, "bulk_modulus_gpa": 17.758, "shear_modulus_gpa": 9.919, "failures": [], "structure_from_the_learned_potential": {"cubic_cell_side_angstrom": 14.019, "positions_angstrom": {"As": [[6.836, 12.957, 13.451], [3.339, 11.771, 1.275], [8.425, 8.031, 11.203], [6.629, 4.862, 10.222], [13.081, 4.485, 9.168], [0.225, 9.537, 0.07], [7.857, 9.622, 13.016], [1.02, 3.36, 5.96], [8.449, 5.988, 12.607], [4.992, 4.456, 12.012], [2.462, 2.032, 4.316], [11.529, 7.562, 3.528], [8.378, 11.807, 11.873], [10.324, 2.807, 6.668], [11.174, 5.724, 1.934], [2.659, 9.514, 0.501], [6.214, 5.818, 13.735]], "Ga": [[10.836, 9.217, 6.864], [9.125, 11.683, 4.83], [2.472, 7.78, 11.023], [10.343, 11.149, 1.375], [8.628, 11.515, 8.396]], "Ge": [[5.153, 6.181, 6.977], [12.436, 1.688, 12.11], [5.998, 2.609, 13.281], [9.055, 0.754, 6.368], [11.792, 13.971, 3.798], [2.786, 1.46, 9.597], [13.44, 8.275, 2.066], [2.893, 8.365, 2.667], [0.638, 4.361, 11.09], [3.91, 0.191, 12.111], [12.291, 6.847, 9.054], [13.42, 2.701, 3.414], [6.228, 7.323, 10.297], [10.833, 4.135, 10.039], [12.165, 13.303, 13.179], [13.311, 10.346, 10.512], [5.822, 13.113, 5.994], [9.259, 8.402, 3.536], [10.447, 5.891, 6.028], [1.923, 10.153, 8.966], [3.726, 11.464, 3.664], [13.69, 11.898, 0.614], [10.28, 0.499, 10.019], [3.518, 12.764, 6.947], [9.523, 6.963, 0.562], [4.176, 5.328, 4.14]], "Se": [[1.744, 0.015, 11.171], [6.93, 11.774, 9.973], [12.667, 1.186, 9.803], [11.62, 11.823, 11.357], [0.896, 8.488, 3.93], [13.895, 11.127, 8.333], [3.408, 6.113, 2.062], [2.054, 11.925, 5.309], [10.219, 9.257, 13.761], [2.303, 0.746, 7.396], [4.684, 8.26, 11.839], [8.855, 7.99, 5.873], [12.396, 11.469, 2.587], [4.82, 12.079, 12.394], [4.098, 1.428, 0.102], [7.276, 11.144, 6.335], [2.923, 6.057, 6.034], [7.781, 7.157, 2.183], [1.995, 7.815, 8.696], [5.032, 1.173, 10.241], [6.259, 6.207, 4.866], [9.286, 2.66, 8.927], [13.594, 1.368, 5.398], [1.458, 6.163, 12.414], [12.769, 7.815, 6.973], [1.599, 10.254, 11.384], [0.284, 2.908, 12.93], [4.618, 3.027, 4.099], [11.667, 1.789, 2.137], [5.886, 8.123, 8.088], [4.691, 9.296, 3.927], [10.062, 13.267, 0.331], [11.298, 11.002, 5.411], [1.473, 13.265, 1.282], [5.541, 4.184, 8.194], [12.528, 8.153, 11.025], [2.431, 3.81, 9.609], [10.579, 3.314, 12.28], [7.527, 0.995, 12.386], [8.42, 10.601, 2.788], [6.764, 1.043, 6.923], [8.742, 4.125, 5.532], [13.582, 4.752, 4.616], [1.435, 2.643, 2.237], [10.281, 13.269, 7.803], [10.072, 9.778, 9.001], [13.321, 6.098, 0.973], [6.957, 3.889, 1.015], [9.104, 13.993, 4.098], [3.957, 11.292, 8.717], [5.479, 13.14, 3.682], [9.926, 6.158, 8.992]]}}, "structure_relaxed_by_dft": {"cubic_cell_side_angstrom": 14.1, "positions_angstrom": {"As": [[6.923, 13.039, 13.467], [3.447, 11.906, 1.27], [8.438, 8.125, 11.362], [6.706, 4.906, 10.313], [13.122, 4.495, 9.288], [0.358, 9.755, 0.011], [7.849, 9.741, 13.165], [0.962, 3.457, 5.954], [8.489, 6.061, 12.767], [5.055, 4.464, 12.101], [2.497, 2.106, 4.343], [11.381, 7.224, 3.722], [8.461, 11.852, 11.898], [10.451, 2.878, 6.613], [11.157, 5.704, 1.826], [2.717, 9.669, 0.543], [6.238, 5.859, 13.84]], "Ga": [[10.86, 9.177, 6.944], [9.26, 11.686, 4.874], [2.456, 7.775, 11.122], [10.397, 11.187, 1.43], [8.707, 11.58, 8.427]], "Ge": [[5.13, 6.233, 7.077], [12.493, 1.63, 12.178], [6.085, 2.617, 13.357], [9.247, 0.759, 6.309], [11.943, 14.033, 3.787], [2.803, 1.494, 9.679], [13.136, 8.589, 1.877], [2.747, 8.496, 2.728], [0.6, 4.364, 11.207], [3.977, 0.171, 12.155], [12.307, 6.851, 9.211], [13.529, 2.701, 3.355], [6.251, 7.363, 10.431], [10.887, 4.108, 10.186], [12.256, 13.365, 13.278], [13.466, 10.395, 10.557], [5.916, 13.193, 6.031], [9.21, 8.243, 3.714], [10.532, 5.877, 5.809], [1.99, 10.131, 8.97], [3.757, 11.579, 3.686], [13.84, 12.046, 0.657], [10.315, 0.503, 10.006], [3.565, 12.924, 6.939], [9.43, 7.055, 0.701], [4.152, 5.462, 4.193]], "Se": [[1.79, 0.015, 11.244], [7.003, 11.939, 9.993], [12.748, 1.163, 9.87], [11.752, 11.801, 11.495], [0.648, 8.562, 3.758], [14.034, 11.11, 8.34], [3.418, 6.262, 2.104], [2.079, 12.269, 5.23], [10.226, 9.3, 13.907], [2.344, 0.816, 7.464], [4.676, 8.221, 11.99], [8.852, 7.934, 6.07], [12.463, 11.657, 2.632], [4.902, 12.132, 12.395], [4.206, 1.387, 0.087], [7.358, 11.2, 6.367], [2.893, 6.142, 6.106], [7.611, 7.275, 2.232], [2.028, 7.761, 8.783], [5.068, 1.206, 10.285], [6.244, 6.284, 4.975], [9.36, 2.683, 8.937], [13.639, 1.433, 5.417], [1.465, 6.139, 12.524], [12.784, 7.747, 7.084], [1.683, 10.278, 11.392], [0.217, 2.893, 13.033], [4.628, 3.159, 4.144], [11.874, 1.67, 2.014], [5.869, 8.163, 8.233], [4.538, 9.378, 4.087], [10.1, 13.277, 0.279], [11.407, 10.965, 5.504], [1.593, 13.41, 1.185], [5.611, 4.236, 8.284], [12.634, 8.225, 11.126], [2.441, 3.834, 9.769], [10.609, 3.195, 12.386], [7.592, 1.007, 12.403], [8.544, 10.563, 2.882], [6.945, 1.061, 6.85], [8.938, 3.963, 5.202], [13.674, 4.806, 4.507], [1.518, 2.702, 2.248], [10.393, 13.333, 7.795], [10.15, 9.855, 9.087], [13.13, 6.403, 0.68], [6.97, 3.906, 1.034], [9.281, 13.984, 4.052], [4.028, 11.228, 8.499], [5.578, 13.178, 3.71], [9.973, 6.166, 9.41]]}}, "run_times": ["melt and quench on a learned NEP in LAMMPS, and an anneal on PET-MAD-S 1.6, 6 runs (100 atoms): 889 to 1,438 s each on 4 vCPUs (AMD EPYC).", "r²SCAN+rVV10 relaxation in VASP, 6 runs (100 atoms): 812 to 1,642 s each on 16 vCPUs (AMD EPYC).", "r²SCAN response to a field in VASP, 4 runs (100 atoms): 1,868 to 2,967 s each on 16 vCPUs (AMD EPYC).", "r²SCAN+rVV10 force constants in VASP, 4 runs (100 atoms): 605 to 856 s each on 16 vCPUs (AMD EPYC, Intel Xeon).", "r²SCAN+rVV10 elastic constants in VASP, 6 runs (100 atoms): 756 to 1,399 s each on 16 vCPUs (AMD EPYC, Intel Xeon).", "HSE06 levels in VASP, 4 runs (100 atoms): 131 to 271 s each on 16 vCPUs (AMD EPYC, Intel Xeon).", "r²SCAN optical spectrum in VASP, 4 runs (100 atoms): 372 to 784 s each on 16 vCPUs (AMD EPYC, Intel Xeon)."]}